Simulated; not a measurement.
{"formula": "Sr2MgIn3Sn4", "space_group": "P-4m2", "property": "electric field gradients and quadrupole couplings", "method": {"name": "r²SCAN", "program": "dft", "known_error": "In our tests on 74 crystals, 83 quadrupole couplings of various elements lay typically 10% from the measured ones, and within 25% four times in five, though small ones can be far off."}, "notes": ["The gradients are for atoms at rest. Vzz is the tensor's principal value of largest size. A coupling is the size of eQVzz/h, for the isotope's tabulated quadrupole moment Q (Stone, IAEA, INDC(NDS)-0833, 2021). A site's number counts its element's sites in the structure's order.", "Spin–orbit coupling is left out, which can move the gradients at and beside In and Sn. In our tests it moved some heavy elements' by next to nothing, and Bi's in Bi₂Se₃ by over half.", "The remaining notes are on the crystal's structure and ground state.", "r²SCAN puts grey tin, the reference for Sn, about 0.1 eV per atom too far below white tin, the metal (against the real difference in Mehl et al., arXiv:2010.07168). So a metal's formation energy can be about 0.1 eV too high for each Sn atom, as our fit to measured intermetallics also finds, with a wide scatter. That changes its energy above the hull only where elemental Sn is a competing phase."], "caution": "Some of these results are doubtful; see the notes after them.", "structure": {"cell": {"a": 5.202, "c": 11.191}, "sites": [["Sr", "2g", 0, 0.5, 0.257], ["Mg", "1a", 0, 0, 0], ["In", "1b", 0.5, 0.5, 0], ["In", "2g", 0, 0.5, 0.6245], ["Sn", "1c", 0.5, 0.5, 0.5], ["Sn", "1d", 0, 0, 0.5], ["Sn", "2g", 0, 0.5, 0.8751]], "relaxed_in": "r²SCAN", "starting_structure": "a calculated one from the Alexandria database"}, "values": {"sites": {"Sr": {"Vzz_1e21_V_per_m2": -0.38, "asymmetry": 0.39, "isotope": "87Sr", "quadrupole_coupling_size_MHz": 2.8, "highest_NQR_line_MHz": 0.461}, "Mg": {"Vzz_1e21_V_per_m2": -0.17, "asymmetry": 0.0, "isotope": "25Mg", "quadrupole_coupling_size_MHz": 0.795, "highest_NQR_line_MHz": 0.239}, "In1": {"Vzz_1e21_V_per_m2": -6.87, "asymmetry": 0.0, "Vzz_axis": "along c", "isotope": "115In", "quadrupole_coupling_size_MHz": 128, "highest_NQR_line_MHz": 21.4}, "In2": {"Vzz_1e21_V_per_m2": -5.48, "asymmetry": 0.05, "Vzz_axis": "along c (towards a neighbouring Sn)", "isotope": "115In", "quadrupole_coupling_size_MHz": 102, "highest_NQR_line_MHz": 17.0}, "Sn1": {"Vzz_1e21_V_per_m2": -14.8, "asymmetry": 0.0}, "Sn2": {"Vzz_1e21_V_per_m2": -15.7, "asymmetry": 0.0}, "Sn3": {"Vzz_1e21_V_per_m2": -11.6, "asymmetry": 0.75}}}, "ground_state": {"method": "r²SCAN", "program": "dft", "energy_above_hull_meV_per_atom": 85, "magnetic_order": "none"}, "notes_on_the_results": {"notes": ["By Löwdin's projections, In1's p orbital along the axis of Vzz holds 0.79 electrons, and the two across it 0.67 each on average; In2's p orbital along the axis of Vzz holds 0.73 electrons, and the two across it 0.70 each on average. These counts move charge from anions to cations, so they compare only between sites with like neighbours, and to about 0.03 electron. In our tests an imbalance of under 0.2 electron followed the gradient poorly.", "At Sr, Mg, Sn1, Sn2 and Sn3, a coarser mesh of k-points may change the gradient by up to a quarter, or by 0.04 × 10²¹ V/m² where it is small."]}, "run_times": {"this_property": ["r²SCAN single point with electric field gradients (10 atoms, 1,210 k-points): 26 s on 16 vCPUs (Intel Xeon).", "r²SCAN single point with electric field gradients (10 atoms, 576 k-points): 64 s on 4 vCPUs (Intel Xeon).", "r²SCAN single point (10 atoms, 294 k-points): 37 s on 4 vCPUs (Intel Xeon).", "Together these used 14 vCPU-minutes."]}}